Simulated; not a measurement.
{"formula": "Li3Np2TiS6", "space_group": "C2/m", "property": "refractive index and optical absorption", "method": {"name": "r²SCAN by independent particles, moved to HSE06's gap, without excitons, local fields, phonons or spin–orbit coupling", "program": "dft", "known_error": "In our test on PbTe, whose gap spin–orbit coupling nearly closes, this method falsely made it a solar cell of 28% efficiency."}, "notes": ["Spin–orbit coupling, which is left out, splits a partly filled f shell, and may change the gap and this spectrum markedly.", "HSE06 can hold up moments and open a false gap in a compound that is really a metal, as many with one d electron or a mixed valence are.", "The onsets share the error of HSE06's gap. We have no test on such magnets, and in our tests on four magnetic dioxides of actinides HSE06 missed the measured gap by 0.3 eV on average.", "The remaining notes are on the crystal's structure and ground state.", "A partly filled 5f shell has several states in r²SCAN, and a calculation can end in one that is up to 0.1 eV per atom above the lowest, with another gap and another ranking of the magnetic orders.", "The ground state's moments on neptunium are the spins alone, without the orbital moments that spin–orbit coupling brings. The real moments on neptunium, and their order, may be quite different, or they may vanish.", "r²SCAN puts the filled 5f levels of neptunium too high and the empty ones too low, so the real gap may be much wider than r²SCAN's.", "The ground state's two gaps alone don't show whether spin–orbit coupling has inverted the bands.", "With spin–orbit coupling a gap in r²SCAN is usually too narrow, unless the bands are inverted, so it needn't be nearer the real one than the gap without.", "r²SCAN can choose the wrong magnetic order, or give one to a crystal that really has none."], "caution": "Some of these results are doubtful; see the notes after them.", "values": {"refractive_index_at_long_wavelengths": 3.0, "electronic_permittivity": 9.33, "refractive_index_at_589_nm": 2.01, "refractive_index_at_589_nm_by_polarisation": {"at 3° from a": 0.98, "along b": 2.44, "nearly perpendicular to the ab plane": 2.62}, "birefringence_at_long_wavelengths": 1.33, "birefringence_at_589_nm": 1.633, "abbe_number": null, "onset_of_direct_absorption_at_1_per_μm_eV": 1.28, "onset_above_band_gap_eV": 0.2, "onset_of_direct_absorption_at_10_per_μm_eV": 1.3, "direct_absorption_at_589_nm_per_μm": 13, "efficiency_of_an_ideal_solar_cell_0.5_μm_thick_by_direct_absorption_percent": 26.3}, "structure": {"cell": {"a": 6.738, "b": 11.557, "c": 6.52, "beta": 109.13}, "sites": [["Li", "2a", 0, 0, 0], ["Li", "4g", 0, 0.3482, 0], ["Np", "4h", 0, 0.1719, 0.5], ["Ti", "2d", 0, 0.5, 0.5], ["S", "4i", 0.2727, 0, 0.7384], ["S", "8j", 0.2399, 0.3462, 0.7517]], "relaxed_in": "r²SCAN", "starting_structure": "a calculated one from the Alexandria database"}, "ground_state": {"method": "r²SCAN", "program": "dft", "energy_above_hull_meV_per_atom": 51, "magnetic_order": "antiferromagnetic", "kind_of_order_is_decided_in_this_method": false}, "notes_on_the_results": {"notes": ["Spin–orbit coupling takes much of r²SCAN's gap, so this spectrum, which lacks it, may be far from the real one.", "Every transition is moved up by 0.94 eV, which makes the least direct gap 1.28 eV, as in HSE06. The band gap in HSE06 is 1.08 eV, and without phonons nothing is absorbed between the two.", "The transition across r²SCAN's least direct gap is weak: its Kane energy 2|p|²/m is 0.30 eV, as a mean over polarisations. No transition at that point up to 3.0 eV higher has a mean Kane energy of 1 eV. But absorption is strong just above that gap, so the transition across the least direct gap doesn't describe the edge.", "Some polarisation reaches 1 per μm at 1.28 eV, and at 1.80 eV all of them do, a spread of 0.52 eV. The first polarisation lies along a and the last perpendicular to the ab plane, 89° apart.", "Up to 8 eV, the mean ε₂, smoothed by 0.1 eV, has peaks of 15 at 1.4 eV, 2.9 at 2.7 eV and 7.3 at 5.7 eV.", "Light of 589 nm lies above the direct gap, so the index there is the real part of a complex one, which we haven't tested and which can change fast with the wavelength. The mean index rises by 0.8491 from 656 to 486 nm, for an Abbe number of 1.2, which doesn't count, since the crystal absorbs at or near those wavelengths.", "The mean indices, the absorption, its onsets and the efficiency are from n and k averaged over the three principal polarisations, whose permittivities are the eigenvalues of the complex tensor. The electronic permittivity is the mean of those eigenvalues in the static limit, and so needn't be the mean index squared. At 589 nm the three polarisations have indices of 0.98, 2.44 and 2.62, and coefficients 4πk/λ of 29, 7.4 and 2.7 per μm. The onsets that are given for single polarisations are for linear ones, which needn't be these. Where the polarisations differ much, a real film or powder can be far from their mean, depending on its grains' size and orientation. Strong transitions at lower photon energies push at least one polarisation's ε₁ near or below zero there. Local fields and those transitions' lifetimes would move and weaken that resonance, so the values at this wavelength are only rough.", "Sunlight (AM1.5G) offers 44.5 mA/cm² above the band gap of 1.08 eV, of which a film 500 nm thick on a mirror, with no reflection at its front, absorbs 36.4 by direct transitions. With only the radiative loss of a perfect absorber with that gap, a film's efficiency would be 26.3%. That is as uncertain as the absorption near the edge.", "The shift exceeds the gap that it corrects, so the strength of the absorption near the edge is uncertain. Where that absorption is strong, the index is uncertain too, even at long wavelengths. In a magnet one shift for all transitions is crude, and those within an ion's own shell, which colour many such crystals, are missing. With Np, spin–orbit coupling could lower the edge by anything from almost nothing to about 1.2 eV, and no value from this spectrum is corrected for that. If p, d or f levels of Np form a band edge, spin–orbit coupling mixes them, which can brighten a weak or forbidden transition, though not one that parity forbids, and can shrink the spread between polarisations. r²SCAN misplaces the f levels of Np, so the transitions from or to them are unreliable.", "The remaining notes are on the crystal's structure and ground state.", "The magnetic order is undecided, since the lowest states are too close to rank with confidence.", "The gap depends on the order: in r²SCAN and on the same k-points, another state, with a net moment of 9.0 μB per formula unit, has a gap that is 0.12 eV narrower."]}, "run_times": {"this_property": ["HSE06 single point with band energies, 2 runs (24 atoms, 18 k-points, bands at 7 k-points, spin-polarised): 16 to 20 min each on 16 vCPUs (Intel Xeon).", "PBEsol+U single point, 2 runs (24 atoms, 9 k-points, spin-polarised): 55 s to 1.9 min each on 4 vCPUs (Intel Xeon).", "PBEsol+U single point (24 atoms, 9 k-points, spin-polarised): 50 s on 16 vCPUs (Intel Xeon).", "PBEsol+U search for the lowest filling of the orbitals (24 atoms, 9 k-points, spin-polarised, light settings): 5.5 min on 4 vCPUs (Intel Xeon).", "r²SCAN single point with independent-particle optics, 2 runs (24 atoms, 96 k-points, spin-polarised): 1.9 min (1 k-point for the optics, 87 empty bands) and 34 min (150 empty bands, k·p interpolation between the k-points) on 16 vCPUs.", "Together these used 20 vCPU-hours."]}}